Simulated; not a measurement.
{"material": "Au(001) on YAlO₃(010) (orthorhombic perovskite structure)", "family": "metal films on oxides and halides", "design": {"metal": "Au(001)", "substrate": "YAlO3(010)"}, "interface": "Au(001) on YAlO₃(010) (orthorhombic perovskite structure)", "metal_structure": "fcc", "model": "A clean film on a clean face, at 0 K. It is strained to a common cell with at least six of its atoms to a layer, and never to a smaller one or a multiple of that, even where the two lattices match, so it usually meets the face at many different sites. The work of adhesion is the work to part them, or twice the metal's surface energy if that is less. The contact angle follows from it by the Young–Dupré equation.", "method": "r²SCAN+rVV10 with PAW, in the DFT code. The learned potential PET-MAD searched for the face's reconstruction and the film's placing, and DFT relaxed the lowest that it found, with the ceramic's lower half held and the film's outer layers rigid. There is no dipole correction. The film was laid on two reconstructions. The first is from a search of the face's smallest cell, and the second is the lowest that fits this cell from further searches, of larger cells too. The work is counted from the more stable interface, which is the second, to the lower of the two bare slabs and of the two free films. The structures, the distances and the work before the sides relax are that interface's. The ceramic's surface energy is that of the lowest reconstruction that PET-MAD found in short searches of the face's smallest cell and of larger ones, by r²SCAN+rVV10, with its own PAW datasets and a smooth cutoff centred on 540 eV. It was relaxed on the slab's top, and the underside's share was taken off, so that the value is for a slab with it on both faces. A longer search might lower it. Each material's crystal, the ceramic's surface energy and the metal's were calculated once beforehand, and aren't among this design's timed runs. The crystals are from the DFT code, and a surface energy whose method isn't given above is from the DFT code.", "check_against_measurements": {"summary": "The work of adhesion was compared with published wetting, mostly read at second hand (Harding 1970, Ogino 1973, Li 1992, Gladkikh 2015, and others). Nearly all is of liquid drops, whose works were divided by 0.78, the median ratio of the liquids' measured tensions to the calculated surface energies. On 46 pairs, changes were 0.73 J/m² off, against 0.84 for predicting none, but changes of substrate alone were no better than predicting none, and Fe, Co and Ni on silica came out about 1 J/m² too low. So the least change is supported only for a change of metal. A single contact angle, fitted to all pairs, does better, at 0.60. Pairs that reacted in the laboratory were left out, though some are allowed here, such as Ti on MgO. The angle was not scored, and the height and the barrier are unchecked. Three pairs that were found later, on Y₂O₃ and BaTiO₃, were missed by 0.4 to 0.6 J/m², and leave those figures nearly as they are. Only 16 of the listed crystals were compared, so the rest are unchecked, as are films of Sb, Bi and compounds.", "properties": {"work of adhesion": {"bar": "missed, with an error in a change of 0.73 J/m² where at most 0.45 was allowed, and 73% of signs right where 80% were needed", "least_change_taken_as_resolved": "0.8 J/m²"}}, "failed": {"a work of adhesion's change between two substrates": "an error in a change of 0.68 J/m², against a bar of 0.45 and 0.60 for predicting no change"}}, "warnings": ["This face is polar, so half of its outermost plane was moved to the slab's other side. A real one may be compensated otherwise."], "caution": "Some of these results are doubtful; see the notes after them.", "work_of_adhesion_J_per_m2": 0.54, "work_to_part_J_per_m2": 0.54, "work_to_part_before_sides_relax_J_per_m2": 0.61, "work_to_part_by_PET_MAD_J_per_m2": 0.15, "given_back_as_sides_relax_J_per_m2": {"film": 0.02, "ceramic": 0.05}, "contact_angle_degrees": 128, "metal_surface_energy_J_per_m2": 1.39, "ceramic_surface_energy_mean_of_both_faces_J_per_m2": 1.95, "first_layer_above_highest_ceramic_atom_angstrom": 2.38, "first_layer_to_nearest_ceramic_atom": {"Au–Al": {"least_angstrom": 2.77, "mean_angstrom": 3.63, "film_atoms": 13, "film_atoms_near_the_least": 4, "near_means_within_angstrom": 0.35}, "Au–O": {"least_angstrom": 2.49, "mean_angstrom": 3.13, "film_atoms": 13, "film_atoms_near_the_least": 4, "near_means_within_angstrom": 0.35}, "Au–Y": {"least_angstrom": 4.18, "mean_angstrom": 4.54, "film_atoms": 13, "film_atoms_near_the_least": 8, "near_means_within_angstrom": 0.35}}, "in_the_top_angstrom_of_a_cell_of_the_bare_face": "8 O and 4 Al, over the 4 cells that the film spans, for the reconstruction under the film", "area_angstrom2": 109.8, "film_principal_strains": [0.016, -0.0112], "angle_as_laid_between_film_shortest_in_plane_bond_and_face_shortest_repeat_degrees": 34.4, "k_mesh": [3, 3, 1], "electron_barrier_with_HSE06_edges_eV": 4.04, "ceramic_HSE06_gap_on_its_mesh_eV": 7.37, "barrier_range_over_the_middle_atoms_eV": 0.38, "barrier_definition": "The bulk's HSE06 conduction edge, lined up on the electrostatic potential at the slab's middle atoms, less the slab's r²SCAN+rVV10 Fermi level. The range is the span of those atoms' line-ups. That span is between single sites of a thin, relaxed slab, and isn't the mean's error. In 173 test designs the innermost atoms alone moved the mean by at most about 0.25 eV.", "crystals": ["YAlO₃ is indexed in Pnma, with a = 5.310 Å, b = 7.362 Å, c = 5.168 Å, as DFT relaxed it. It started from the Materials Project's entry mp-3792, which PET-MAD relaxed first."], "structure_relaxed_by_PET_MAD": {"cell_angstrom": [[10.337, 0.0, 0.0], [0.0, 10.621, 0.0], [0.0, 0.0, 34.661]], "elements": ["Al", "Al", "Al", "Al", "O", "O", "O", "O", "O", "O", "O", "O", "Y", "Y", "Y", "Y", "Y", "Y", "Y", "Y", "O", "O", "O", "O", "O", "O", "O", "O", "O", "O", "O", "O", "O", "O", "O", "O", "Al", "Al", "Al", "Al", "Al", "Al", "Al", "Al", "O", "O", "O", "O", "O", "O", "O", "O", "Y", "Y", "Y", "Y", "Y", "Y", "Y", "Y", "O", "O", "O", "O", "O", "O", "O", "O", "O", "O", "O", "O", "O", "O", "O", "O", "Al", "Al", "Al", "Al", "Al", "Al", "Al", "Al", "O", "O", "O", "O", "O", "O", "O", "O", "Y", "Y", "Y", "Y", "Y", "Y", "Y", "Y", "O", "O", "O", "O", "O", "O", "O", "O", "O", "O", "O", "O", "O", "O", "O", "O", "Al", "Al", "Al", "Al", "Al", "Al", "Al", "Al", "O", "O", "O", "O", "O", "O", "O", "O", "Y", "Y", "Y", "Y", "Y", "Y", "Y", "Y", "O", "O", "O", "O", "O", "O", "O", "O", "O", "O", "O", "O", "O", "O", "O", "O", "Al", "Al", "Al", "Al", "Au", "Au", "Au", "Au", "Au", "Au", "Au", "Au", "Au", "Au", "Au", "Au", "Au", "Au", "Au", "Au", "Au", "Au", "Au", "Au", "Au", "Au", "Au", "Au", "Au", "Au", "Au", "Au", "Au", "Au", "Au", "Au", "Au", "Au", "Au", "Au", "Au", "Au", "Au", "Au", "Au", "Au", "Au", "Au", "Au", "Au", "Au", "Au", "Au", "Au", "Au", "Au"], "positions_angstrom": [[2.861, 2.301, 5.73], [2.861, 7.611, 5.73], [8.029, 2.301, 5.73], [8.029, 7.611, 5.73], [2.611, 0.68, 5.5], [2.611, 5.991, 5.5], [7.78, 0.68, 5.5], [7.78, 5.991, 5.5], [4.262, 3.211, 5.828], [4.262, 8.521, 5.828], [9.431, 3.211, 5.828], [9.431, 8.521, 5.828], [2.614, 5.021, 7.372], [2.614, 10.331, 7.372], [7.783, 5.021, 7.372], [7.783, 10.331, 7.372], [5.178, 2.385, 7.584], [5.178, 7.695, 7.584], [0.01, 2.385, 7.584], [0.01, 7.695, 7.584], [0.429, 0.174, 7.537], [0.429, 5.485, 7.537], [5.597, 0.174, 7.537], [5.597, 5.485, 7.537], [2.119, 2.796, 7.29], [2.119, 8.107, 7.29], [7.288, 2.796, 7.29], [7.288, 8.107, 7.29], [4.065, 3.738, 9.005], [4.065, 9.049, 9.005], [9.234, 3.738, 9.005], [9.234, 9.049, 9.005], [3.587, 1.106, 8.958], [3.587, 6.417, 8.958], [8.756, 1.106, 8.958], [8.756, 6.417, 8.958], [2.595, 2.661, 9.37], [2.595, 7.971, 9.37], [7.763, 2.661, 9.37], [7.763, 7.971, 9.37], [10.322, 10.612, 9.292], [10.322, 5.302, 9.292], [5.154, 10.612, 9.292], [5.154, 5.302, 9.292], [1.494, 4.165, 9.636], [1.494, 9.476, 9.636], [6.662, 4.165, 9.636], [6.662, 9.476, 9.636], [1.072, 1.573, 9.689], [1.072, 6.883, 9.689], [6.24, 1.573, 9.689], [6.24, 6.883, 9.689], [0.062, 2.936, 11.189], [0.062, 8.246, 11.189], [5.23, 2.936, 11.189], [5.23, 8.246, 11.189], [2.508, 0.27, 11.145], [2.508, 5.581, 11.145], [7.677, 0.27, 11.145], [7.677, 5.581, 11.145], [3.026, 2.537, 11.182], [3.026, 7.848, 11.182], [8.195, 2.537, 11.182], [8.195, 7.848, 11.182], [4.732, 5.204, 11.152], [4.732, 10.515, 11.152], [9.9, 5.204, 11.152], [9.9, 10.515, 11.152], [1.067, 1.557, 12.687], [1.067, 6.868, 12.687], [6.235, 1.557, 12.687], [6.235, 6.868, 12.687], [1.517, 4.212, 12.687], [1.517, 9.523, 12.687], [6.686, 4.212, 12.687], [6.686, 9.523, 12.687], [0.0, 0.0, 13.01], [0.0, 5.31, 13.01], [5.168, 0.0, 13.01], [5.168, 5.31, 13.01], [2.584, 2.655, 13.01], [2.584, 7.966, 13.01], [7.753, 2.655, 13.01], [7.753, 7.966, 13.01], [3.653, 1.103, 13.326], [3.654, 6.412, 13.329], [8.819, 1.094, 13.351], [8.82, 6.404, 13.351], [4.103, 3.76, 13.328], [4.104, 9.071, 13.324], [9.275, 3.751, 13.348], [9.276, 9.061, 13.347], [2.647, 5.046, 14.845], [2.649, 10.355, 14.841], [7.828, 5.023, 14.884], [7.823, 10.335, 14.883], [5.108, 2.387, 14.847], [5.111, 7.698, 14.844], [10.269, 2.365, 14.884], [10.27, 7.674, 14.886], [0.417, 0.107, 14.885], [0.419, 5.417, 14.887], [5.639, 0.137, 14.855], [5.636, 5.443, 14.857], [2.121, 2.795, 14.859], [2.121, 8.1, 14.855], [7.338, 2.765, 14.888], [7.34, 8.078, 14.884], [4.131, 3.792, 16.298], [4.124, 9.108, 16.27], [9.282, 3.704, 16.435], [9.277, 9.014, 16.442], [3.636, 1.142, 16.272], [3.626, 6.445, 16.292], [8.816, 1.048, 16.439], [8.817, 6.362, 16.441], [2.636, 2.692, 16.702], [2.64, 8.019, 16.699], [7.748, 2.611, 16.745], [7.743, 7.918, 16.742], [0.013, 10.569, 16.739], [0.01, 5.262, 16.746], [5.119, 0.043, 16.699], [5.132, 5.36, 16.697], [1.551, 4.224, 17.075], [1.553, 9.539, 17.062], [6.723, 4.247, 17.089], [6.714, 9.559, 17.086], [1.043, 1.584, 17.084], [1.044, 6.897, 17.08], [6.204, 1.577, 17.073], [6.2, 6.896, 17.053], [10.284, 2.851, 18.612], [10.277, 8.145, 18.608], [5.387, 3.04, 18.581], [5.415, 8.339, 18.604], [2.323, 0.37, 18.612], [2.386, 5.694, 18.568], [7.825, 0.195, 18.608], [7.811, 5.496, 18.637], [3.191, 2.563, 18.463], [3.206, 7.907, 18.458], [8.104, 2.446, 18.635], [8.083, 7.751, 18.642], [4.598, 5.254, 18.458], [4.544, 10.545, 18.452], [9.988, 5.1, 18.638], [10.012, 10.405, 18.634], [1.368, 1.993, 20.089], [1.378, 7.318, 20.065], [4.503, 1.838, 20.497], [4.528, 7.161, 20.469], [3.263, 4.494, 20.437], [3.274, 9.798, 20.497], [6.389, 4.647, 20.117], [6.389, 10.002, 20.084], [2.937, 2.762, 20.311], [2.956, 8.058, 20.318], [4.813, 0.114, 20.269], [4.819, 5.42, 20.317], [17.28, 4.21, 22.869], [10.819, 4.968, 22.963], [8.509, 6.63, 22.898], [14.874, 5.773, 23.058], [12.44, 7.406, 22.956], [10.082, 9.037, 22.883], [7.769, 10.716, 22.86], [16.518, 8.27, 22.94], [14.088, 9.87, 23.007], [11.604, 11.501, 22.933], [9.265, 2.547, 22.88], [15.718, 12.34, 22.968], [13.164, 3.304, 23.049], [7.3, 2.123, 24.985], [11.219, 2.913, 25.046], [8.853, 4.562, 25.009], [15.26, 3.739, 25.015], [12.836, 5.391, 25.038], [10.451, 7.021, 25.028], [8.097, 8.668, 25.006], [16.858, 6.215, 25.022], [14.45, 7.852, 25.018], [12.038, 9.469, 25.0], [9.656, 11.094, 25.001], [16.061, 10.299, 24.998], [13.646, 11.905, 25.012], [17.221, 4.161, 27.111], [10.86, 4.978, 27.111], [8.474, 6.612, 27.111], [14.835, 5.795, 27.111], [12.45, 7.429, 27.111], [10.064, 9.063, 27.111], [7.679, 10.697, 27.111], [16.426, 8.246, 27.111], [14.04, 9.88, 27.111], [11.655, 11.514, 27.111], [9.269, 2.527, 27.111], [15.631, 12.331, 27.111], [13.245, 3.344, 27.111], [7.282, 2.118, 29.161], [11.257, 2.935, 29.161], [8.872, 4.569, 29.161], [15.233, 3.752, 29.161], [12.848, 5.386, 29.161], [10.462, 7.02, 29.161], [8.077, 8.654, 29.161], [16.823, 6.203, 29.161], [14.438, 7.837, 29.161], [12.052, 9.471, 29.161], [9.667, 11.105, 29.161], [16.028, 10.288, 29.161], [13.643, 11.922, 29.161]]}, "structure_relaxed_by_DFT": {"cell_angstrom": [[10.337, 0.0, 0.0], [0.0, 10.621, 0.0], [0.0, 0.0, 34.661]], "elements": ["Al", "Al", "Al", "Al", "O", "O", "O", "O", "O", "O", "O", "O", "Y", "Y", "Y", "Y", "Y", "Y", "Y", "Y", "O", "O", "O", "O", "O", "O", "O", "O", "O", "O", "O", "O", "O", "O", "O", "O", "Al", "Al", "Al", "Al", "Al", "Al", "Al", "Al", "O", "O", "O", "O", "O", "O", "O", "O", "Y", "Y", "Y", "Y", "Y", "Y", "Y", "Y", "O", "O", "O", "O", "O", "O", "O", "O", "O", "O", "O", "O", "O", "O", "O", "O", "Al", "Al", "Al", "Al", "Al", "Al", "Al", "Al", "O", "O", "O", "O", "O", "O", "O", "O", "Y", "Y", "Y", "Y", "Y", "Y", "Y", "Y", "O", "O", "O", "O", "O", "O", "O", "O", "O", "O", "O", "O", "O", "O", "O", "O", "Al", "Al", "Al", "Al", "Al", "Al", "Al", "Al", "O", "O", "O", "O", "O", "O", "O", "O", "Y", "Y", "Y", "Y", "Y", "Y", "Y", "Y", "O", "O", "O", "O", "O", "O", "O", "O", "O", "O", "O", "O", "O", "O", "O", "O", "Al", "Al", "Al", "Al", "Au", "Au", "Au", "Au", "Au", "Au", "Au", "Au", "Au", "Au", "Au", "Au", "Au", "Au", "Au", "Au", "Au", "Au", "Au", "Au", "Au", "Au", "Au", "Au", "Au", "Au", "Au", "Au", "Au", "Au", "Au", "Au", "Au", "Au", "Au", "Au", "Au", "Au", "Au", "Au", "Au", "Au", "Au", "Au", "Au", "Au", "Au", "Au", "Au", "Au", "Au", "Au"], "positions_angstrom": [[2.861, 2.301, 5.73], [2.861, 7.611, 5.73], [8.029, 2.301, 5.73], [8.029, 7.611, 5.73], [2.611, 0.68, 5.5], [2.611, 5.991, 5.5], [7.78, 0.68, 5.5], [7.78, 5.991, 5.5], [4.262, 3.211, 5.828], [4.262, 8.521, 5.828], [9.431, 3.211, 5.828], [9.431, 8.521, 5.828], [2.614, 5.021, 7.372], [2.614, 10.331, 7.372], [7.783, 5.021, 7.372], [7.783, 10.331, 7.372], [5.178, 2.385, 7.584], [5.178, 7.695, 7.584], [0.01, 2.385, 7.584], [0.01, 7.695, 7.584], [0.429, 0.174, 7.537], [0.429, 5.485, 7.537], [5.597, 0.174, 7.537], [5.597, 5.485, 7.537], [2.119, 2.796, 7.29], [2.119, 8.107, 7.29], [7.288, 2.796, 7.29], [7.288, 8.107, 7.29], [4.065, 3.738, 9.005], [4.065, 9.049, 9.005], [9.234, 3.738, 9.005], [9.234, 9.049, 9.005], [3.587, 1.106, 8.958], [3.587, 6.417, 8.958], [8.756, 1.106, 8.958], [8.756, 6.417, 8.958], [2.595, 2.661, 9.37], [2.595, 7.971, 9.37], [7.763, 2.661, 9.37], [7.763, 7.971, 9.37], [10.322, 10.612, 9.292], [10.322, 5.302, 9.292], [5.154, 10.612, 9.292], [5.154, 5.302, 9.292], [1.494, 4.165, 9.636], [1.494, 9.476, 9.636], [6.662, 4.165, 9.636], [6.662, 9.476, 9.636], [1.072, 1.573, 9.689], [1.072, 6.883, 9.689], [6.24, 1.573, 9.689], [6.24, 6.883, 9.689], [0.062, 2.936, 11.189], [0.062, 8.246, 11.189], [5.23, 2.936, 11.189], [5.23, 8.246, 11.189], [2.508, 0.27, 11.145], [2.508, 5.581, 11.145], [7.677, 0.27, 11.145], [7.677, 5.581, 11.145], [3.026, 2.537, 11.182], [3.026, 7.848, 11.182], [8.195, 2.537, 11.182], [8.195, 7.848, 11.182], [4.732, 5.204, 11.152], [4.732, 10.515, 11.152], [9.9, 5.204, 11.152], [9.9, 10.515, 11.152], [1.067, 1.557, 12.687], [1.067, 6.868, 12.687], [6.235, 1.557, 12.687], [6.235, 6.868, 12.687], [1.517, 4.212, 12.687], [1.517, 9.523, 12.687], [6.686, 4.212, 12.687], [6.686, 9.523, 12.687], [0.0, 0.0, 13.01], [0.0, 5.31, 13.01], [5.168, 0.0, 13.01], [5.168, 5.31, 13.01], [2.584, 2.655, 13.01], [2.584, 7.966, 13.01], [7.753, 2.655, 13.01], [7.753, 7.966, 13.01], [3.655, 1.101, 13.321], [3.656, 6.411, 13.323], [8.82, 1.092, 13.346], [8.822, 6.401, 13.348], [4.103, 3.758, 13.321], [4.104, 9.069, 13.319], [9.275, 3.749, 13.345], [9.276, 9.058, 13.343], [2.649, 5.04, 14.833], [2.647, 10.349, 14.829], [7.825, 5.018, 14.872], [7.824, 10.33, 14.868], [5.113, 2.383, 14.834], [5.115, 7.691, 14.832], [10.276, 2.361, 14.873], [10.277, 7.67, 14.872], [0.418, 0.1, 14.874], [0.423, 5.408, 14.88], [5.639, 0.129, 14.845], [5.634, 5.432, 14.846], [2.127, 2.785, 14.85], [2.129, 8.088, 14.844], [7.343, 2.757, 14.877], [7.343, 8.068, 14.871], [4.134, 3.787, 16.285], [4.134, 9.098, 16.266], [9.278, 3.706, 16.425], [9.273, 9.014, 16.422], [3.634, 1.131, 16.268], [3.629, 6.438, 16.288], [8.829, 1.05, 16.424], [8.83, 6.362, 16.425], [2.642, 2.69, 16.685], [2.641, 8.01, 16.679], [7.756, 2.604, 16.723], [7.754, 7.914, 16.716], [0.013, 10.564, 16.717], [0.016, 5.258, 16.727], [5.128, 0.039, 16.676], [5.133, 5.35, 16.678], [1.558, 4.224, 17.058], [1.557, 9.539, 17.024], [6.723, 4.245, 17.064], [6.72, 9.558, 17.059], [1.051, 1.587, 17.064], [1.052, 6.899, 17.064], [6.21, 1.576, 17.044], [6.211, 6.889, 17.021], [10.285, 2.84, 18.596], [10.272, 8.132, 18.593], [5.417, 3.025, 18.566], [5.427, 8.322, 18.557], [2.343, 0.35, 18.555], [2.38, 5.685, 18.557], [7.84, 0.182, 18.584], [7.827, 5.489, 18.592], [3.215, 2.56, 18.436], [3.21, 7.92, 18.43], [8.102, 2.445, 18.61], [8.082, 7.748, 18.608], [4.608, 5.255, 18.437], [4.563, 10.546, 18.424], [10.002, 5.103, 18.611], [10.02, 10.394, 18.603], [1.392, 1.946, 20.055], [1.399, 7.298, 20.045], [4.516, 1.812, 20.466], [4.522, 7.136, 20.44], [3.282, 4.461, 20.414], [3.307, 9.779, 20.472], [6.396, 4.627, 20.1], [6.403, 9.972, 20.061], [2.951, 2.734, 20.258], [2.971, 8.051, 20.26], [4.834, 0.094, 20.222], [4.825, 5.403, 20.267], [17.213, 4.252, 22.724], [10.77, 4.978, 22.842], [8.487, 6.682, 22.792], [14.811, 5.806, 22.99], [12.391, 7.418, 22.884], [10.047, 9.117, 22.806], [7.699, 10.732, 22.766], [16.471, 8.274, 22.87], [14.029, 9.88, 22.935], [11.574, 11.578, 22.825], [9.19, 2.569, 22.765], [15.665, 12.374, 22.86], [13.153, 3.356, 22.957], [7.262, 2.151, 24.837], [11.17, 2.946, 24.891], [8.806, 4.584, 24.839], [15.242, 3.758, 24.879], [12.778, 5.406, 24.916], [10.405, 7.038, 24.877], [8.064, 8.695, 24.87], [16.836, 6.233, 24.876], [14.41, 7.873, 24.898], [11.989, 9.506, 24.864], [9.617, 11.135, 24.851], [16.026, 10.327, 24.855], [13.605, 11.932, 24.87], [17.187, 4.178, 26.915], [10.825, 4.994, 26.915], [8.44, 6.628, 26.915], [14.801, 5.812, 26.915], [12.416, 7.446, 26.915], [10.03, 9.08, 26.915], [7.645, 10.714, 26.915], [16.391, 8.262, 26.915], [14.006, 9.896, 26.915], [11.62, 11.53, 26.915], [9.235, 2.544, 26.915], [15.596, 12.348, 26.915], [13.211, 3.361, 26.915], [7.247, 2.135, 28.965], [11.223, 2.952, 28.965], [8.838, 4.586, 28.965], [15.199, 3.769, 28.965], [12.813, 5.403, 28.965], [10.428, 7.037, 28.965], [8.042, 8.671, 28.965], [16.789, 6.22, 28.965], [14.404, 7.854, 28.965], [12.018, 9.488, 28.965], [9.633, 11.122, 28.965], [15.994, 10.305, 28.965], [13.608, 11.939, 28.965]]}, "notes_on_the_results": {"warnings": ["The face's reconstructions come from short searches, so the film or the bare face may prefer yet another."]}, "run_times": ["search of a film's placings with PET-MAD (212 atoms): 232 s on 16 vCPUs (Intel Xeon).", "r²SCAN+rVV10 relaxation of a slab, 5 runs (52 to 212 atoms): 89 to 1,842 s each on 16 vCPUs (AMD EPYC, Intel Xeon).", "r²SCAN+rVV10 single point of a bare slab, 2 runs (160 atoms): 121 to 245 s each on 16 vCPUs (Intel Xeon).", "r²SCAN+rVV10 single point of a bare film in the DFT code, 2 runs (52 atoms): 118 to 150 s each on 16 vCPUs (Intel Xeon).", "r²SCAN+rVV10 single point of a joined cell, 2 runs (212 atoms): 158 to 208 s each on 32 vCPUs (AMD EPYC, Intel Xeon).", "r²SCAN+rVV10 single point of a crystal (20 atoms): 12 s on 16 vCPUs (Intel Xeon).", "HSE06 single point of a crystal (20 atoms): 40 s on 16 vCPUs (Intel Xeon).", "search of a film's placings with PET-MAD (212 atoms): 92 s on 16 vCPUs (Intel Xeon).", "r²SCAN+rVV10 relaxation of a joined cell (212 atoms): 572 s on 32 vCPUs (AMD EPYC).", "r²SCAN+rVV10 relaxation of a bare slab, 2 runs (160 atoms): 150 to 357 s each on 16 vCPUs (AMD EPYC).", "r²SCAN+rVV10 relaxation of a bare film in the DFT code, 2 runs (52 atoms): 152 to 154 s each on 16 vCPUs (AMD EPYC)."]}